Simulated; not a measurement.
{"formula": "AgSnO(AsO4)", "space_group": "C2/c", "property": "dielectric response", "method": {"name": "r²SCAN perturbation theory, at 0 K", "program": "dft", "known_error": "In our tests against measurements, in r²SCAN, electronic permittivities under 5, in transition metals' compounds, were typically 10% off (4 crystals), and static ones under 20 were 4% off (85, mostly measured at room temperature)."}, "notes": ["In our tests on crystals that have gaps under 1.5 eV and no Pb or Bi, the electronic permittivity was up to 40% off.", "The indices and the reflectance, at normal incidence, hold well below the gap and above the vibrations, and the polarisability is by Clausius and Mossotti's relation. A single permittivity is a mean over directions, and the single index and the reflectance follow from the mean electronic permittivity. The principal indices are listed lowest first, and the birefringence is their spread.", "Tensors have x along a and y in the plane of a and b, and a Born tensor is that of the atom at its site's listed position, with a row for each direction of the field. An element's sites are numbered in the structure's order.", "The listed frequencies are harmonic, at Γ and transverse, with each degenerate set given once. Stability away from Γ wasn't calculated.", "The values leave out spin–orbit coupling.", "The remaining notes are on the crystal's structure and ground state.", "r²SCAN puts Cu's and Ag's filled d levels too high, so such a compound's gap is typically 0.8 to 1.5 eV too narrow, and can close."], "caution": "Some of these results are doubtful; see the notes after them.", "structure": {"cell": {"a": 6.998, "b": 9.05, "c": 7.32, "beta": 114.95}, "sites": [["Ag", "4e", 0, 0.3321, 0.25], ["Sn", "4a", 0, 0, 0], ["As", "4e", 0, 0.6819, 0.25], ["O", "4e", 0, 0.0788, 0.25], ["O", "8f", 0.1032, 0.2114, 0.6235], ["O", "8f", 0.1838, 0.4315, 0.9159]], "relaxed_in": "r²SCAN", "starting_structure": "a calculated one from the Alexandria database"}, "values": {"static_permittivity": 10.2, "electronic_permittivity": 3.84, "ionic_permittivity": 6.32, "refractive_index": 1.96, "principal_refractive_indices": [1.938, 1.952, 1.988], "birefringence": 0.05, "reflectance_below_the_gap": 0.105, "electronic_polarisability_Å3_per_formula_unit": 12.2, "static_permittivity_tensor": [[10.2, 0, 0.9], [0, 9.24, 0], [0.9, 0, 11.1]], "electronic_permittivity_tensor": [[3.79, 0, 0.03], [0, 3.95, 0], [0.03, 0, 3.78]], "born_charges_e": [{"site": "Ag", "mean": 1.34, "tensor": [[1.29, 0, 0.06], [0, 1.55, 0], [0.06, 0, 1.18]]}, {"site": "Sn", "mean": 4.43, "tensor": [[4.35, 0.46, -0.21], [0.47, 4.4, -0.18], [0.51, 0.09, 4.53]]}, {"site": "As", "mean": 3.69, "tensor": [[3.5, 0, 0.4], [0, 4.06, 0], [-0.47, 0, 3.52]]}, {"site": "O1", "mean": -1.88, "tensor": [[-1.52, 0, 0.59], [0, -1.67, 0], [0.46, 0, -2.45]]}, {"site": "O2", "mean": -1.88, "tensor": [[-1.64, 0.39, 0.32], [0.37, -2.28, -0.63], [0.36, -0.56, -1.73]]}, {"site": "O3", "mean": -1.91, "tensor": [[-2.18, -0.61, -0.74], [-0.53, -1.89, -0.38], [-0.63, -0.37, -1.66]]}], "infrared_active_frequencies_cm-1": [52, 94, 120, 120, 151, 171, 174, 211, 219, 224, 261, 262, 274, 336, 374, 402, 418, 463, 487, 763, 793, 796, 813, 848], "permittivity_that_each_adds": [0.76, 0.23, 0.02, 0.21, 0.0, 0.04, 0.81, 0.66, 0.23, 1.22, 0.05, 0.25, 0.19, 0.18, 0.19, 0.01, 0.32, 0.17, 0.05, 0.27, 0.17, 0.21, 0.07, 0.01], "other_optical_frequencies_cm-1": [45, 51, 92, 110, 134, 170, 192, 234, 243, 278, 297, 377, 400, 406, 458, 471, 687, 773, 784, 852, 876], "highest_polar_longitudinal_frequency_cm-1": 878}, "ground_state": {"method": "r²SCAN", "program": "dft", "energy_above_hull_meV_per_atom": 2, "magnetic_order": "none"}, "notes_on_the_results": {"notes": ["The least direct gap is only 1.24 eV in r²SCAN, whose gaps are usually too narrow, so the electronic permittivity and the figures that grow with it may be too large. In our tests r²SCAN's ε∞ was 7% above measurement in GaAs, but 29% in Cu₂O, whose band edge has d states.", "Of the 6.32 that the ions add to the mean permittivity, 1.22 comes from the vibration at 224 cm⁻¹ (kinetic energy 78% O and 22% Sn), 0.81 from that at 174 cm⁻¹ (47% Sn, 40% O and 12% As) and 0.76 from that at 52 cm⁻¹ (69% Ag and 17% Sn). The polar vibrations' mean frequency, weighted by what each adds and taken over inverse squares, is 124 cm⁻¹.", "The lowest optical vibration's kinetic energy is 90% Ag, and the highest one's 89% O and 11% As.", "The structure's symmetry forbids piezoelectricity."]}, "run_times": {"this_property": ["r²SCAN DFPT Γ-point phonons, permittivity and Born charges with their ground state (16 atoms, 120 k-points, further k-points of its own for the field's response): 1.8 min on 16 vCPUs (AMD EPYC)."]}}